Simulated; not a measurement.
{"formula": "KNbO3", "space_group": "Amm2", "property": "piezoelectric response", "method": {"name": "r²SCAN, from the Berry phases and stresses of strained cells, the Born charges and the vibrations at Γ, at 0 K", "program": "dft", "known_error": "In our tests of r²SCAN on three crystals like wurtzite, d₃₃ was 2 to 20% from the measured one, and a soft crystal's coefficients, or those whose electrons' and atoms' parts largely cancel, can be much further off."}, "notes": ["The remaining notes are on the crystal's structure and ground state.", "The gap in r²SCAN is typically 20 to 30% too narrow, by our tests."], "caution": "Some of these results are doubtful; see the notes after them.", "values": {"largest_longitudinal_e_C_per_m2": null, "largest_longitudinal_d_pC_per_N": null, "largest_shear_d_pC_per_N": null, "size_of_hydrostatic_d_pC_per_N": null, "largest_longitudinal_g_mV_m_per_N": null, "largest_thickness_coupling_k2_percent": null, "largest_shear_thickness_coupling_k2_percent": null, "largest_clamped_film_e31f_C_per_m2": null, "largest_harvesting_figure_GPa": null, "e_C_per_m2": null, "d_pC_per_N": null}, "structure": {"cell": {"a": 3.966, "b": 5.716, "c": 5.742}, "sites": [["K", "2a", 0, 0, 0], ["Nb", "2b", 0.5, 0, 0.4854], ["O", "2a", 0, 0, 0.5226], ["O", "4e", 0.5, 0.2463, 0.2703]], "relaxed_in": "r²SCAN", "starting_structure": "a measured one from the Crystallography Open Database"}, "measured": ["The measured piezoelectric coefficient d₃₃ is 29.3 pC/N, along c (quoted by Bichurin et al., Materials, 2011). In this crystal's measurements the axes have been renamed where needed, so that they should be the calculated cell's. The papers may name them otherwise."], "ground_state": {"method": "r²SCAN", "program": "dft", "energy_above_hull_meV_per_atom": 0, "magnetic_order": "none"}, "notes_on_the_results": {"notes": ["No reliable coefficients were found. The lowest vibration at Γ has a frequency of 40i cm⁻¹, which is within its error of zero, so the calculation can't tell whether the crystal would distort. That vibration's kinetic energy is 60% O and 39% Nb."]}, "run_times": {"this_property": ["r²SCAN DFPT Γ-point phonons, permittivity and Born charges with their ground state (5 atoms, 128 k-points, further k-points of its own for the field's response): 42 s on 4 vCPUs (Intel Xeon Platinum 8259CL).", "r²SCAN DFPT Γ-point phonons with their ground state (5 atoms, 600 k-points): 29 s on 4 vCPUs (Intel Xeon 6975P-C).", "Together these used 4.7 vCPU-minutes."]}}